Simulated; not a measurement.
{"layers_of": "PF3", "formula": "PF3", "series": "Only the coverage changes.", "face": "RuAl(100)", "about": "Part of a network of reactions for the thermal atomic layer deposition of RuAl on itself. The slab was cut from the crystal at rev-vdW-DF2's lattice (a = 2.993 Å), and is 8.8 Å thick, with its lowest 57% of atoms held and Al outermost. In rev-vdW-DF2 it had the lowest surface energy of 8 endings of 5 low-index faces that aren't polar, each in its smallest cell, at chemical potentials midway between those of the film's equilibria with its two neighbouring solids. In rev-vdW-DF2's tests of this slab with Cl, CO and an adatom, a finer k-mesh than the energies' moved an energy of adsorption by up to 0.02 eV (0.9%), a wider cell (where the site was the same) by 0.02 eV (0.9%), and more held layers by 0.02 eV (1.2%), where the percentages are of those energies' mean size.", "method": "Plane-wave PAW DFT in our DFT code. rev-vdW-DF2 made the structures and vibrations, from starts that learned potentials proposed, and r²SCAN+rVV10, optB88-vdW and RPBE are single points on those structures. optB88-vdW is close kin to rev-vdW-DF2, so their agreement shows little. RPBE has no dispersion, so it binds large fragments too weakly, to the slab and to each other. A star marks what is adsorbed. Energies are electronic, with no zero-point energy unless they say so. PET-MAD ran with D3 dispersion. The slab is Al48Ru36, with its lowest 48 atoms held, in a cell of 1.07 nm² by 25 Å, with a dipole correction. Its k-mesh is 2×2 shifted for structures and 3×3 for energies, which are extrapolated from a Gaussian smearing of 0.2 eV. Each energy had a search for lower electronic states. rev-vdW-DF2's also tested for a magnet, and the other methods have spin only where it found one. Each layer is the lowest that was found with every copy whole and touching the slab, and with no atom of the slab over about 1.8 Å from its site. It has to repeat with the cell, so an order that doesn't fit is missed. Copies may not come within bonding distance, of about 1.25 single bonds, except by metal, Si or B atoms, or as bare P. Nothing here tests a layer against breaking up, or against a compound of the film.", "known_errors": ["Against 9 binding energies of H, O and small molecules on Ru, Rh and Ir, derived from measurements, the mean absolute error was 0.33 eV (29% of the mean size) in rev-vdW-DF2, 0.49 (43%) in r²SCAN+rVV10, 0.33 (29%) in optB88-vdW and 0.29 (25%) in RPBE. In rev-vdW-DF2, all of them were too strong. RPBE's error is mostly that of NH₃ and two alkanes, which it binds too weakly or not at all. In rev-vdW-DF2, 7 differences between them of over 0.2 eV (0.61 on average) were 25% off, and 100% had the right sign. So rev-vdW-DF2 missed our pass mark (0.2 eV and 25%, with differences under 50% off and 85% right in sign). Trends between faces are barely tested. No measured case had a halogen, a precursor or a large ligand, or was on Mo or a compound.", "Against the 7 densest layers seen in vacuum on Ru and Rh, the mean absolute error was 0.10 of a layer (17% of the mean size) in rev-vdW-DF2, 0.14 (23%) in r²SCAN+rVV10, 0.10 (17%) in optB88-vdW and 0.08 (14%) in RPBE. Ours end where one more molecule binds by under 30 kT, partly at assumed temperatures, and Cl's and Br's were 56% and 31% too dense in rev-vdW-DF2, though slow sticking may limit the measured ones. Against 2 measured falls of binding with coverage on Ru, the mean absolute error was 0.18 eV (41% of the mean size) in rev-vdW-DF2, 0.15 (34%) in r²SCAN+rVV10, 0.18 (40%) in optB88-vdW and 0.07 (16%) in RPBE. So rev-vdW-DF2 met our pass mark (20% in the layers, and 0.2 eV and 50% in the falls). No measured case was of a large ligand, or on Mo or a compound.", "For 42 random fragments and faces, a search twice as long from another seed differed by 0.010 eV a copy on average over 216 counts (4% of their mean change with coverage), and 0.24 at worst, where no atom of the slab had moved by over 0.8 Å. Where one had, it was 0.037 eV a copy on average over 69 counts (11% of their mean change with coverage), and 0.23 at worst.", "In 54 random cases with no spin in the narrower cells, VASP's r²SCAN+rVV10 gave the changes in a copy's mean energy with coverage within 0.011 eV of this program's on average (2.4% of their mean size), and 0.05 eV at worst."], "search": "At each count the learned potential PET-MAD began 64 to 96 relaxations, of ordered and random arrangements and of changes to the lowest. Another learned potential also ranked the lowest, with short anneals. DFT relaxed up to 4 of each count, and a lower one may exist.", "reaction": "PF3(g) → PF3*", "how_to_read": "A further copy's energy is the mean for those added since the row before. Structures have z from the clean slab's highest atom. Only the last listed copy vibrates, with everything else still, and it needn't be a typical one.", "clean_face_in_rev-vdW-DF2": {"sides_Å": [[10.79, 0.0], [-4.15, 9.96]], "repeats_of_its_smallest_cell": 12, "work_function_eV": 3.36, "highest_atoms_Å": "Ru 2.91 7.06 -1.26; Ru 5.40 5.40 -1.26; Ru 7.89 3.74 -1.26; Ru -1.25 6.23 -1.26; Ru 1.25 4.57 -1.26; Ru 3.74 2.91 -1.26; Ru 6.23 1.25 -1.26; Ru 4.57 9.55 -1.26; Ru -0.42 2.08 -1.26; Ru 2.08 0.42 -1.26; Ru 0.42 8.72 -1.26; Ru 7.06 7.89 -1.26; Al 2.49 9.13 0.00; Al 4.98 7.47 0.00; Al 7.47 5.81 0.00; Al -1.66 8.30 0.00; Al 0.83 6.64 0.00; Al 3.32 4.98 0.00; Al 5.81 3.32 0.00; Al 8.30 1.66 0.00; Al -0.83 4.15 0.00; Al 1.66 2.49 0.00; Al 4.15 0.83 0.00; Al 0.00 0.00 0.00"}, "layers": [{"copies": 1, "per_nm²": 0.9, "each_further_copy_eV": {"rev-vdW-DF2": -1.81, "r²SCAN+rVV10": -1.65, "optB88-vdW": -1.93, "RPBE": -1.28, "range": "0.65 eV, 39% of their mean size (0.28 eV without RPBE)", "signs": "agree"}, "in_rev-vdW-DF2": {"copies_by_their_bonds": {"F to 1 Al (×2); P to 4 Al": 1}, "bonds_to_the_slab_Å": {"F–Al": "1.80", "P–Al": "2.71 to 2.90"}, "mean_bader_charge_e": -1.85, "work_function_eV": 4.4, "largest_move_of_a_slab_atom_Å": 0.21, "the_last_copy's_wavenumbers_cm-1": "36 73 128 141 158 166 230 253 289 428 451 690", "structure_Å": "F -1.24 6.22 3.63; P -1.24 6.22 2.00; F -0.83 4.18 1.88; F -1.65 8.28 1.88"}}, {"copies": 2, "per_nm²": 1.9, "each_further_copy_eV": {"rev-vdW-DF2": -1.6, "r²SCAN+rVV10": -1.52, "optB88-vdW": -1.72, "RPBE": -0.99, "range": "0.73 eV, 50% of their mean size (0.20 eV without RPBE)", "signs": "agree"}, "mean_of_all_copies_eV": {"rev-vdW-DF2": -1.7, "r²SCAN+rVV10": -1.59, "optB88-vdW": -1.83, "RPBE": -1.14}, "in_rev-vdW-DF2": {"copies_by_their_bonds": {"F to 1 Al (×2); P to 4 Al": 2}, "bonds_to_the_slab_Å": {"F–Al": "1.79 to 1.80", "P–Al": "2.67 to 2.90"}, "to_the_nearest_other_copy_Å": "3.12", "mean_bader_charge_e": -1.8, "work_function_eV": 5.1, "largest_move_of_a_slab_atom_Å": 0.22, "the_last_copy's_wavenumbers_cm-1": "49 96 136 143 162 170 231 263 295 433 460 725", "structure_Å": "F 1.24 4.54 3.58; P 1.24 4.56 1.97; F 3.28 4.93 1.86; F -0.78 4.19 1.85; F 4.57 9.54 3.58; P 4.57 9.54 1.97; F 4.12 11.57 1.85; F 5.01 7.53 1.86"}}, {"copies": 3, "per_nm²": 2.8, "each_further_copy_eV": {"rev-vdW-DF2": -1.33, "r²SCAN+rVV10": -1.25, "optB88-vdW": -1.47, "RPBE": -0.7, "range": "0.77 eV, 65% of their mean size (0.22 eV without RPBE)", "signs": "agree"}, "mean_of_all_copies_eV": {"rev-vdW-DF2": -1.58, "r²SCAN+rVV10": -1.47, "optB88-vdW": -1.71, "RPBE": -0.99}, "in_rev-vdW-DF2": {"copies_by_their_bonds": {"F to 1 Al (×2); P to 4 Al": 3}, "bonds_to_the_slab_Å": {"F–Al": "1.77 to 1.81", "P–Al": "2.68 to 2.93"}, "to_the_nearest_other_copy_Å": "3.08 to 3.09", "mean_bader_charge_e": -1.74, "work_function_eV": 5.66, "largest_move_of_a_slab_atom_Å": 0.23, "the_last_copy's_wavenumbers_cm-1": "49 108 142 142 160 170 231 268 286 439 467 752", "structure_Å": "F 7.90 3.63 3.57; P 7.88 3.67 1.96; F 7.45 5.78 1.89; F 8.27 1.73 1.83; F 2.90 7.17 3.57; P 2.92 7.12 1.96; F 2.52 9.06 1.83; F 3.35 5.01 1.89; F 2.08 0.41 3.56; P 2.08 0.42 1.95; F 0.05 0.02 1.86; F 4.10 0.80 1.86"}}], "denser_layers": "With 4 copies PET-MAD's relaxations left no such layer: a copy broke up (22 starts); two copies came within bonding distance (9 starts); a copy rose out of contact with the slab (1 start). DFT didn't try that count. So the last row is where the search ended, and a real layer may saturate before or after it.", "whether_the_methods_agree_on_further_copies": {"margin_eV": 0.05, "on_each_member's_sign": {"agree": 3, "disagree": 0}, "on_each_pair's_order": {"agree": 3, "disagree": 0}}, "at_equilibrium": {"about": "Which of these counts, or none, has the lowest free energy under 10 Pa of PF3 as an ideal gas. Every copy is given the last one's harmonic vibrations, or the nearest row's where that copy isn't bound as most are, with modes under 50 cm⁻¹ raised to that. The entropy of their arrangement is left out, so it's rough, and it says nothing of how fast the layer forms, or of whether it reacts instead.", "°C": [200, 300, 400], "copies": {"rev-vdW-DF2": ["3 or more", 2, 1], "r²SCAN+rVV10": ["3 or more", 2, 1], "optB88-vdW": ["3 or more", "3 or more", 2], "RPBE": [1, 0, 0]}, "the_next_lowest_in_rev-vdW-DF2": ["2, at +0.11 eV a cell", "3, at +0.13 eV a cell", "2, at +0.11 eV a cell"]}, "run_times": ["a search for a fragment's layers with the learned potential PET-MAD (100 atoms): 693 s on 16 vCPUs (AMD EPYC).", "anneals by molecular dynamics, and relaxations with a learned potential, and not DFT, 3 runs (88 to 96 atoms): 126 to 132 s each on one shared H100.", "relaxations with a learned potential, and not DFT, 3 runs (88 to 96 atoms): 1 to 2 s each on one shared H100.", "rev-vdW-DF2 relaxation of a slab in our DFT code, 10 runs (84 to 96 atoms): 28 to 146 s each on 16 vCPUs (AMD EPYC).", "rev-vdW-DF2 single point on a slab in our DFT code, with a search for lower electronic states, 5 runs (84 to 96 atoms): 19 to 303 s each on 16 vCPUs (AMD EPYC).", "r²SCAN+rVV10 single point on a slab in our DFT code, with a search for lower electronic states, 4 runs (84 to 96 atoms): 89 to 206 s each on 16 vCPUs (AMD EPYC).", "optB88-vdW single point on a slab in our DFT code, with a search for lower electronic states, 4 runs (84 to 96 atoms): 42 to 66 s each on 16 vCPUs (AMD EPYC).", "RPBE single point on a slab in our DFT code, with a search for lower electronic states, 4 runs (84 to 96 atoms): 21 to 48 s each on 16 vCPUs (AMD EPYC).", "rev-vdW-DF2 force constants of an adsorbate by finite differences in our DFT code, 3 runs (88 to 96 atoms): 344 to 360 s each on 16 vCPUs (AMD EPYC)."]}